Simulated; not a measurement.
{"formula": "YRhZnGe2", "space_group": "I-4m2", "property": "Bader charges", "method": {"name": "r²SCAN, with Bader's analysis of the density", "program": "our DFT code", "known_error": "In our tests on over 100 crystals, our DFT code's and VASP's mean charges of an element differed by 0.01 e in the median, and by about 0.3 e at most, in perchlorates, where our DFT code's match a calculation with all the electrons."}, "notes": ["A Bader charge is not an oxidation state: in a salt it's usually smaller, and in an alloy it also counts how the atoms share the space.", "Our own script averages the atoms' charges, and gives any maximum of the density on a bond between two like atoms of a non-metal or metalloid to those atoms.", "Electrons between the atoms, as in an electride, count as an atom's unless the density has a maximum there."], "structure": {"cell": {"a": 4.027, "c": 10.8}, "sites": [["Y", "2a", 0, 0, 0], ["Rh", "2c", 0, 0.5, 0.25], ["Zn", "2d", 0, 0.5, 0.75], ["Ge", "4e", 0, 0, 0.3861]], "relaxed_in": "r²SCAN", "starting_structure": "a calculated one from the Alexandria database"}, "values": {"mean_charges_e": {"Y": 1.69, "Rh": -0.79, "Zn": 0.31, "Ge": -0.61}, "mean_basin_volumes_Å3": {"Y": 15.8, "Rh": 20.0, "Zn": 13.1, "Ge": 19.4}}, "ground_state": {"method": "r²SCAN", "program": "our DFT code", "energy_above_hull_meV_per_atom": 33, "magnetic_order": "none"}, "run_times": {"this_property": ["Our DFT code, r²SCAN single point with Bader charges (5 atoms, 972 k-points): 19 s on 4 vCPUs (AMD EPYC)."]}}